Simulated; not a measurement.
{"material": "amorphous SiO₂/largely crystalline HfO₂ with an oxide layer of 50% Ga and 50% Zr", "family": "dipole layers between amorphous silica and largely crystalline hafnia", "design": {"dopant": "Zr", "codopant": "Ga", "share": 50}, "added_cations_1e14_per_cm2": {"Ga": 3.63, "Zr": 3.63}, "method": "Learned potentials made this structure. NEP89 quenched the two films, and PET-MAD relaxed them, and then, with every mass set to 25 u, melted the middle of the stack at 5000 K, held it at 3200 K for 4.5 ps, cooled it to 1400 K in 9 ps and then to 100 K, and relaxed it. r²SCAN at 500 eV (PAW, Γ point, dipole correction) then relaxed it for up to 12 steps, towards 0.12 eV/Å. Atoms tagged 0 stayed where the potentials put them, and those tagged 2 moved as one body. The undoped stacks' and crystalline oxides' values were calculated beforehand in the DFT code, with the same PAW files. A threshold shift is the vacuum step of a blank, which is the same stack with a layer of HfO₂, less this stack's.", "check_against_measurements": "This method missed its check: for six elements, differences between mean shifts were 0.32 V off, where 0.25 was allowed and predicting no change gives 0.44. That supports a large change's direction, and not its size. The other quantities are unchecked. No measured shift was compared for Ga. No measured shift was compared for Zr.", "limits": "There is no silicon channel, gate metal or fixed charge, and the layer was put at the interface by hand. The potentials have no explicit long-range electrostatics. PET-MAD's energies favour large dipoles more than r²SCAN's do, so it probably exaggerates differences between layers. The slab's free faces can set its gap. The melt's height is fixed by an assumed volume for each oxide, which the added thickness mostly repeats.", "note": "This is one small glass. Its step scatters from glass to glass by 0.6 to 1.2 V, depending on the layer, so only the mean of many is a prediction. A state's shares are as the DFT code divides it among the atoms, and another division would give other shares.", "zero_of_the_shifts": "The blank only adds HfO₂ to HfO₂, which should shift nothing, yet its vacuum step lies 0.26 ± 0.05 V from that of the stack with no layer, for an unknown cause. So the zero of these shifts is unsure by about that much, and those from the blank were mostly more negative than the measured ones.", "threshold_shift_of_all_cells_V": {"mean": 0.006, "standard_error": 0.062, "cells": 125, "mean_from_the_stack_with_no_layer": 0.278}, "r2SCAN": {"vacuum_step_hafnia_less_silica_eV": -2.475, "slab_gap_eV": 3.815, "highest_filled_state_shares": {"Si": 0.04, "O": 0.95, "Hf": 0.01, "Zr": 0.0, "Ga": 0.0}, "lowest_empty_state_shares": {"Si": 0.0, "O": 0.39, "Hf": 0.61, "Zr": 0.0, "Ga": 0.0}, "threshold_shift_V": 0.558, "largest_force_left_eV_per_angstrom": 0.115, "dopants": {"Ga": {"effective_coordination_number": 4.1, "oxygen_bond_angstrom": 1.873, "share_of_its_oxygens_on_Si": 0.33, "share_of_its_oxygens_on_Hf": 0.47}, "Zr": {"effective_coordination_number": 5.37, "oxygen_bond_angstrom": 2.085, "share_of_its_oxygens_on_Si": 0.15, "share_of_its_oxygens_on_Hf": 0.65}}, "Si_O_Si_bridges": 43, "oxygens_on_one_Si": 10, "O_O_bonds": 0}, "structure_from_the_learned_potentials": {"cell_angstrom": [10.5, 10.5, 29.0], "elements": "Si Si O O Si O Si O O O O O Si O O O Si O O O O Si O O Si O O O O O Si O O O O O O Si O O Si O O O Si O O O O O O Si O Si O O O Si O Si Si O Si Si Si Si Si O Si O Si O O O O Hf O Hf O O Hf O O Hf Hf Hf O Hf Hf O Hf O O O O O O O O Hf Hf O O O Hf Hf O Hf O O O O O Hf O O Hf Hf O O O Hf O O O O O Hf O O O Hf Hf O O O O Hf Hf Hf O O O O O O Zr O Zr Ga Zr O Ga O O O Ga O O O Ga Zr O O O O", "tags": "1110110010101001010011110011100110001110111001110010000001111010000001102221222211111211211112222121222122122211211222111121112111222122112121211111111111111111111111", "positions_angstrom": [[0.326, 8.552, 10.821], [9.817, 4.356, 11.494], [9.802, 7.483, 10.087], [8.092, 8.083, 7.855], [0.194, 2.834, 9.191], [8.456, 0.9, 12.166], [3.524, 4.917, 7.88], [3.116, 3.634, 6.936], [1.818, 8.851, 10.133], [4.098, 6.416, 5.389], [3.941, 3.027, 11.341], [0.769, 2.7, 5.96], [9.984, 0.857, 11.56], [2.774, 8.664, 6.359], [2.64, 6.227, 7.522], [7.553, 1.347, 9.847], [5.498, 5.743, 6.021], [0.145, 4.217, 10.081], [1.29, 6.825, 5.433], [4.812, 10.078, 5.953], [4.485, 8.526, 10.297], [4.377, 4.484, 10.771], [10.427, 5.416, 12.579], [3.443, 0.419, 10.814], [6.309, 0.128, 6.147], [5.06, 5.32, 7.527], [5.327, 7.781, 12.682], [4.179, 5.548, 11.969], [3.425, 4.726, 9.476], [6.863, 2.955, 7.59], [2.055, 2.389, 6.916], [5.11, 1.913, 9.305], [3.945, 6.355, 14.547], [10.346, 6.828, 7.774], [1.585, 2.335, 8.474], [8.13, 5.674, 8.868], [9.153, 3.638, 15.058], [7.171, 0.578, 11.258], [5.786, 1.246, 11.791], [6.619, 6.899, 5.965], [8.194, 2.988, 16.16], [10.304, 1.696, 10.215], [6.694, 6.964, 10.609], [3.594, 10.123, 8.388], [2.75, 7.057, 6.128], [8.271, 4.77, 11.256], [5.925, 4.517, 10.227], [6.819, 9.492, 11.135], [6.418, 1.572, 5.388], [9.166, 7.465, 5.533], [6.983, 4.151, 16.306], [3.431, 10.082, 6.781], [10.021, 4.987, 6.022], [7.791, 7.989, 6.248], [2.642, 0.963, 6.418], [6.151, 4.342, 5.414], [6.517, 0.387, 7.732], [4.908, 6.292, 13.246], [0.604, 0.638, 12.715], [3.286, 9.563, 9.901], [4.536, 1.627, 10.812], [9.66, 3.036, 7.943], [7.227, 5.474, 10.241], [9.029, 7.041, 8.694], [10.364, 6.546, 6.163], [6.956, 3.012, 5.957], [6.589, 1.735, 8.617], [8.534, 3.008, 5.56], [9.867, 3.431, 6.368], [10.074, 3.035, 12.404], [5.821, 8.213, 11.192], [7.341, 9.453, 5.694], [5.991, 7.386, 23.606], [8.383, 9.135, 21.599], [3.183, 0.385, 23.554], [8.275, 1.999, 19.455], [5.662, 2.136, 21.795], [9.8, 0.382, 22.084], [5.99, 0.386, 23.606], [3.134, 9.137, 21.597], [3.165, 9.395, 16.274], [9.77, 5.779, 18.03], [4.286, 3.862, 19.765], [2.904, 2.291, 19.502], [2.685, 5.68, 15.895], [7.134, 9.135, 23.184], [1.846, 0.339, 15.761], [0.359, 3.963, 18.238], [4.549, 7.386, 22.08], [1.474, 2.122, 18.131], [3.208, 8.924, 19.543], [6.97, 0.224, 19.765], [7.49, 9.436, 14.616], [5.662, 5.635, 21.794], [3.133, 2.137, 21.597], [0.741, 0.382, 23.61], [3.133, 5.639, 21.597], [3.782, 3.938, 16.305], [8.431, 3.887, 23.558], [0.714, 7.503, 18.072], [1.886, 5.633, 23.184], [5.99, 3.887, 23.608], [0.411, 9.134, 21.796], [4.602, 8.874, 17.981], [7.136, 5.635, 23.185], [1.886, 2.134, 23.184], [8.755, 6.588, 14.765], [7.135, 2.135, 23.185], [0.741, 3.884, 23.612], [3.182, 3.886, 23.553], [1.843, 7.35, 19.718], [7.131, 7.53, 19.165], [8.383, 2.137, 21.6], [8.347, 5.819, 19.476], [9.564, 8.658, 17.64], [3.183, 7.386, 23.556], [9.798, 7.383, 22.085], [4.55, 3.887, 22.08], [4.072, 0.358, 19.868], [1.004, 3.784, 16.288], [9.591, 7.544, 19.973], [3.072, 5.65, 19.487], [0.411, 5.634, 21.798], [6.773, 4.832, 18.919], [1.097, 5.779, 14.678], [4.446, 5.875, 17.837], [0.41, 2.134, 21.8], [5.574, 0.405, 18.288], [9.39, 3.819, 19.906], [1.924, 9.419, 18.146], [0.742, 7.384, 23.609], [1.887, 9.132, 23.184], [9.799, 3.883, 22.085], [7.478, 1.682, 15.634], [8.432, 7.386, 23.559], [8.432, 0.384, 23.557], [6.564, 2.214, 18.328], [8.372, 9.209, 19.302], [4.55, 0.387, 22.082], [0.382, 3.874, 14.122], [5.661, 9.136, 21.794], [9.513, 0.452, 19.824], [8.383, 5.638, 21.6], [4.367, 7.283, 20.007], [2.943, 9.037, 14.35], [10.331, 8.549, 14.88], [2.427, 2.336, 16.157], [6.777, 7.055, 16.435], [8.428, 8.33, 15.886], [10.391, 6.921, 13.75], [5.385, 3.869, 17.778], [0.607, 8.154, 12.416], [7.182, 5.665, 15.177], [1.738, 3.989, 19.812], [2.208, 7.57, 16.561], [6.226, 5.467, 13.682], [5.709, 7.258, 18.006], [1.76, 5.565, 17.891], [9.052, 2.771, 17.589], [2.007, 2.755, 14.272], [6.628, 0.13, 15.591], [1.172, 9.756, 13.974], [7.21, 9.827, 17.387], [4.881, 0.17, 16.164], [9.958, 9.883, 10.816], [4.1, 1.999, 17.88]]}, "structure_after_r2SCAN": {"cell_angstrom": [10.5, 10.5, 29.0], "elements": "Si Si O O Si O Si O O O O O Si O O O Si O O O O Si O O Si O O O O O Si O O O O O O Si O O Si O O O Si O O O O O O Si O Si O O O Si O Si Si O Si Si Si Si Si O Si O Si O O O O Hf O Hf O O Hf O O Hf Hf Hf O Hf Hf O Hf O O O O O O O O Hf Hf O O O Hf Hf O Hf O O O O O Hf O O Hf Hf O O O Hf O O O O O Hf O O O Hf Hf O O O O Hf Hf Hf O O O O O O Zr O Zr Ga Zr O Ga O O O Ga O O O Ga Zr O O O O", "tags": "1110110010101001010011110011100110001110111001110010000001111010000001102221222211111211211112222121222122122211211222111121112111222122112121211111111111111111111111", "positions_angstrom": [[0.358, 8.58, 10.735], [9.871, 4.42, 11.424], [9.809, 7.502, 10.074], [8.092, 8.083, 7.855], [0.205, 2.859, 9.165], [8.495, 0.914, 12.138], [3.524, 4.917, 7.88], [3.116, 3.634, 6.936], [1.85, 8.87, 10.074], [4.098, 6.416, 5.389], [3.994, 3.042, 11.368], [0.769, 2.7, 5.96], [10.004, 0.862, 11.501], [2.774, 8.664, 6.359], [2.64, 6.227, 7.522], [7.579, 1.399, 9.836], [5.498, 5.743, 6.021], [0.181, 4.259, 10.012], [1.29, 6.825, 5.433], [4.812, 10.078, 5.953], [4.526, 8.546, 10.254], [4.411, 4.489, 10.752], [10.572, 5.5, 12.429], [3.468, 0.417, 10.831], [6.309, 0.128, 6.147], [5.06, 5.32, 7.527], [5.431, 7.858, 12.617], [4.227, 5.606, 11.909], [3.435, 4.708, 9.475], [6.863, 2.955, 7.59], [2.055, 2.389, 6.916], [5.118, 1.905, 9.32], [4.138, 6.463, 14.46], [10.346, 6.828, 7.774], [1.585, 2.335, 8.474], [8.13, 5.674, 8.868], [9.302, 3.859, 14.913], [7.208, 0.605, 11.224], [5.819, 1.234, 11.796], [6.619, 6.899, 5.965], [8.352, 3.113, 15.952], [10.286, 1.743, 10.197], [6.723, 6.985, 10.557], [3.594, 10.123, 8.388], [2.75, 7.057, 6.128], [8.318, 4.826, 11.256], [5.961, 4.51, 10.227], [6.887, 9.526, 11.035], [6.418, 1.572, 5.388], [9.166, 7.465, 5.533], [7.102, 4.228, 16.093], [3.431, 10.082, 6.781], [10.021, 4.987, 6.022], [7.791, 7.989, 6.248], [2.642, 0.963, 6.418], [6.151, 4.342, 5.414], [6.517, 0.387, 7.732], [5.035, 6.356, 13.126], [0.648, 0.707, 12.637], [3.319, 9.577, 9.888], [4.559, 1.631, 10.829], [9.66, 3.036, 7.943], [7.248, 5.484, 10.237], [9.029, 7.041, 8.694], [10.364, 6.546, 6.163], [6.956, 3.012, 5.957], [6.589, 1.735, 8.617], [8.534, 3.008, 5.56], [9.867, 3.431, 6.368], [10.127, 3.123, 12.361], [5.883, 8.259, 11.111], [7.341, 9.453, 5.694], [6.146, 7.511, 23.364], [8.539, 9.26, 21.357], [3.339, 0.51, 23.311], [8.436, 2.117, 19.221], [5.817, 2.261, 21.553], [9.956, 0.507, 21.842], [6.146, 0.511, 23.364], [3.289, 9.262, 21.354], [3.362, 9.497, 16.03], [9.919, 5.897, 17.786], [4.452, 3.978, 19.533], [3.079, 2.397, 19.258], [2.842, 5.777, 15.734], [7.29, 9.26, 22.941], [2.034, 0.427, 15.559], [0.525, 4.076, 18.01], [4.704, 7.511, 21.837], [1.64, 2.239, 17.907], [3.377, 9.042, 19.297], [7.131, 0.35, 19.528], [7.655, 9.519, 14.392], [5.817, 5.76, 21.552], [3.288, 2.262, 21.355], [0.897, 0.507, 23.367], [3.288, 5.764, 21.355], [3.946, 4.034, 16.116], [8.587, 4.012, 23.316], [0.88, 7.637, 17.835], [2.042, 5.758, 22.942], [6.146, 4.012, 23.366], [0.567, 9.259, 21.554], [4.788, 8.983, 17.751], [7.291, 5.76, 22.942], [2.042, 2.258, 22.942], [8.881, 6.708, 14.558], [7.291, 2.26, 22.942], [0.896, 4.009, 23.37], [3.337, 4.011, 23.31], [2.016, 7.472, 19.477], [7.295, 7.663, 18.946], [8.538, 2.262, 21.358], [8.512, 5.946, 19.231], [9.714, 8.784, 17.44], [3.338, 7.511, 23.313], [9.954, 7.508, 21.842], [4.705, 4.012, 21.838], [4.246, 0.478, 19.638], [1.182, 3.886, 16.072], [9.758, 7.663, 19.742], [3.222, 5.765, 19.255], [0.566, 5.759, 21.555], [6.927, 4.992, 18.667], [1.267, 5.904, 14.514], [4.581, 5.989, 17.608], [0.566, 2.259, 21.557], [5.744, 0.528, 18.047], [9.557, 3.946, 19.676], [2.093, 9.552, 17.923], [0.898, 7.508, 23.367], [2.043, 9.257, 22.941], [9.954, 4.008, 21.843], [7.711, 1.782, 15.392], [8.587, 7.511, 23.317], [8.588, 0.509, 23.315], [6.728, 2.341, 18.105], [8.531, 9.332, 19.066], [4.706, 0.512, 21.839], [0.55, 3.991, 13.959], [5.817, 9.262, 21.551], [9.677, 0.577, 19.598], [8.538, 5.763, 21.357], [4.537, 7.395, 19.769], [3.092, 9.108, 14.137], [10.511, 8.609, 14.809], [2.609, 2.422, 15.927], [6.946, 7.135, 16.238], [8.571, 8.438, 15.694], [10.509, 6.987, 13.604], [5.539, 3.977, 17.548], [0.673, 8.228, 12.327], [7.348, 5.745, 14.963], [1.907, 4.1, 19.583], [2.402, 7.68, 16.382], [6.355, 5.51, 13.5], [5.871, 7.346, 17.795], [1.892, 5.68, 17.684], [9.21, 2.882, 17.375], [2.178, 2.855, 14.065], [6.819, 0.254, 15.341], [1.294, 9.81, 13.832], [7.389, 9.955, 17.156], [5.072, 0.282, 15.919], [9.99, 9.91, 10.739], [4.27, 2.087, 17.643]]}, "run_times": ["melt and quench of 2 cells with the learned potential PET-MAD, 64 runs (166 atoms): 2,154 to 4,766 s each on 4 vCPUs (AMD EPYC, Intel Xeon).", "r²SCAN relaxation, 128 runs (166 atoms): 99 to 749 s each on 16 vCPUs (AMD EPYC, Intel Xeon).", "HSE06 single point, 4 runs (166 atoms): 464 to 892 s each on 16 vCPUs (AMD EPYC, Intel Xeon)."]}